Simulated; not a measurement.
{"formula": "As2Te3O11", "space_group": "P-1", "property": "effective masses", "method": {"name": "r²SCAN+rVV10 without spin–orbit coupling or phonons, as the bare bands' conductivity masses, averaged over each edge's carriers at 300 K", "program": "The DFT code and BoltzTraP2 26.3.1", "known_error": "In our tests against HSE06 with spin–orbit coupling, r²SCAN's mean masses were 8% off for the electrons of 12 semiconductors and 13% off for the holes of nine, which were mostly too light."}, "notes": ["A carrier's mass is the harmonic mean over directions.", "The distance to the next band is the least at one k-point, among the states within 0.1 eV of the edge.", "Spin–orbit coupling on its heavy atoms can change the masses markedly.", "Coordinates of k are in the reciprocal axes of the conventional cell.", "The remaining notes are on the crystal's structure and ground state.", "The gap in r²SCAN+rVV10 is typically 20 to 30% too narrow, by our tests."], "structure": {"cell": {"a": 6.539, "b": 7.63, "c": 10.301, "alpha": 68.09, "beta": 82.15, "gamma": 77}, "sites": [["As", "2i", 0.1869, 0.096, 0.1122], ["As", "2i", 0.3082, 0.3871, 0.3912], ["Te", "2i", 0.1843, 0.7559, 0.5182], ["Te", "2i", 0.2721, 0.6022, 0.8474], ["Te", "2i", 0.2888, 0.0445, 0.7941], ["O", "2i", 0.0308, 0.9323, 0.1516], ["O", "2i", 0.0543, 0.3113, 0.1167], ["O", "2i", 0.153, 0.2222, 0.4419], ["O", "2i", 0.1684, 0.5978, 0.4031], ["O", "2i", 0.2059, 0.5322, 0.6834], ["O", "2i", 0.2416, 0.8473, 0.6893], ["O", "2i", 0.2996, 0.1491, 0.9454], ["O", "2i", 0.3298, 0.7923, 0.9303], ["O", "2i", 0.3756, 0.9963, 0.2284], ["O", "2i", 0.4086, 0.4332, 0.2249], ["O", "2i", 0.4952, 0.2972, 0.5115]], "relaxed_in": "r²SCAN+rVV10", "starting_structure": "a calculated one from the Materials Project"}, "values": {"electron_mass_mₑ": 1.1, "electron_masses_by_direction_mₑ": {"at 17° from a": 0.55, "at 23° from [1−10]": 1.4, "at 19° from the normal to the ab plane": 3.3}, "electron_mass_within_layers_mₑ": 0.82, "electron_density_of_states_mass_mₑ": 1.8, "effective_density_of_conduction_states_at_300_K_per_cm3": 6.1e+19, "conduction_bottom_at": "near k = (0.47, 0.56, 0.08)", "distance_to_the_next_conduction_band_eV": 0.06, "hole_mass_mₑ": 2.4, "hole_masses_by_direction_mₑ": {"at 19° from [110]": 1.6, "at 19° from the normal to the bc plane": 2.1, "at 16° from the normal to the ab plane": 6.4}, "hole_mass_within_layers_mₑ": 2.0, "hole_density_of_states_mass_mₑ": 3.5, "effective_density_of_valence_states_at_300_K_per_cm3": 1.6e+20, "valence_top_at": "near k = (0.34, 0.51, 0.07)", "distance_to_the_next_valence_band_eV": 0.03}, "ground_state": {"method": "r²SCAN+rVV10", "program": "dft", "energy_above_hull_meV_per_atom": 0, "magnetic_order": "none"}, "run_times": {"this_property": ["r²SCAN+rVV10 single point with band energies, 6 runs (32 atoms, 24 k-points): from 7 s (bands at 2 k-points) to 56 s (bands at 320 k-points) on 16 vCPUs (AMD EPYC), summing to 3.5 min.", "BoltzTraP2, band interpolation and Boltzmann transport (32 atoms, 8 bands, 562 irreducible k-points): 6 s on 4 vCPUs (AMD EPYC).", "Together these used 56 vCPU-minutes."]}}